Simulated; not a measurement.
{"formula": "Tl3NpSe4", "space_group": "C2/c", "property": "orbital make-up of the electronic states", "method": {"name": "r²SCAN+rVV10, with Löwdin's projections of the states", "program": "our DFT code", "known_error": "In our tests on 61 crystals, our DFT code and VASP agreed within 0.05 eV on a centre and 1 point on a share nine times in ten, but another choice of orbitals often changes a share by 10 to 60% of itself, and typically moves a centre by 0.1 eV, or by 0.3 for an early metal's d and 0.7 for a metal's p."}, "notes": ["Our DFT code projects the states on free atoms' orbitals, made orthogonal by Löwdin's method, and our own script averages over energy, so counts and shares are approximate.", "A shell's centre is the mean energy of the middle 80% of its filled states, over all its element's atoms, and its marks are the means around their 10% and 90% points. Its count includes its share of the bonds, so a formally empty shell has one too.", "Energies are from the valence-band top, and states are counted down to −12 eV, or −17 for Tl 6s, Tl 6p, Np 6d and Se 4p. A shell may have gaps between its marks, so its centre is a mean and needn't be a level. Weight in a distant band can pull a mark far out, and the centre too.", "In reality the 5f states of Np are much changed by spin–orbit coupling and by correlation, which are left out, so their figures are only a rough guide.", "The shares of the highest filled and the lowest empty state are means over any states that are degenerate with them. Those within 0.3 eV can differ, since a flatter band nearby can outweigh that state.", "The rest of the states lies in shells that aren't named, such as most elements' outer s, or in no orbital, as between the atoms. Most metals' empty p shells aren't projected on, so their neighbours' counts and shares take in part of that weight.", "The d shell of Np is wide enough to take in part of the neighbours' states, so its weight in the filled states can be too high.", "These states are calculated without spin–orbit coupling, which would split Se 4p and Tl 6p.", "The remaining notes are on the crystal's structure and ground state.", "A partly filled 5f shell has several states in r²SCAN, and a calculation can end in one that is up to 0.1 eV per atom above the lowest, with another gap and another ranking of the magnetic orders. An order of the 5f electrons can distort a crystal far more here than it really does: in our tests it strained a cubic one by 3.5%.", "The ground state's moments on neptunium are the spins alone, without the orbital moments that spin–orbit coupling brings. The real moments on neptunium, and their order, may be quite different, or they may vanish.", "r²SCAN puts the filled 5f levels of neptunium too high and the empty ones too low, so the real gap may be much wider than r²SCAN's.", "r²SCAN+rVV10 can choose the wrong magnetic order, or give one to a crystal that really has none."], "caution": "The crystal's structure or ground state is in some doubt; see the notes after the results.", "values": {"filled_shells": {"Tl 6s": {"electrons_per_atom": 1.8, "centre_eV": -4.75, "lower_mark_eV": -6.5, "upper_mark_eV": -0.9}, "Tl 6p": {"electrons_per_atom": 1.1, "centre_eV": null, "lower_mark_eV": null, "upper_mark_eV": -1.4}, "Np 6d": {"electrons_per_atom": 2.2, "centre_eV": null, "lower_mark_eV": null, "upper_mark_eV": -1.2}, "Np 5f": {"electrons_per_atom": 3.9, "centre_eV": -1.3, "lower_mark_eV": -2.2, "upper_mark_eV": -0.7}, "Se 4p": {"electrons_per_atom": 4.4, "centre_eV": -2.32, "lower_mark_eV": -4.6, "upper_mark_eV": -1.0}}, "shares_within_0.3_eV_of_the_valence_band_top_percent": {"Se 4p": 48, "Tl 6s": 26, "Np 5f": 11, "Np 6d": 8, "Tl 6p": 5, "the rest": 2}, "shares_within_0.3_eV_of_the_conduction_band_bottom_percent": {"Np 5f": 55, "Se 4p": 19, "Tl 6s": 12, "Np 6d": 6, "Tl 6p": 5, "the rest": 3}, "shares_of_the_highest_filled_state_percent": {"Se 4p": 50, "Tl 6s": 25, "Np 5f": 11, "Np 6d": 10, "Tl 6p": 2, "the rest": 2}, "shares_of_the_lowest_empty_state_percent": {"Se 4p": 30, "Np 5f": 26, "Tl 6s": 25, "Tl 6p": 9, "Np 6d": 7, "the rest": 3}, "other_spins_edge_below_the_valence_band_top_eV": 0.03, "other_spins_edge_above_the_conduction_band_bottom_eV": 0.13, "top_and_bottom_have_opposite_spins": false}, "structure": {"cell": {"a": 15.732, "b": 17.553, "c": 7.211, "beta": 107.38}, "sites": [["Tl", "4e", 0, 0.1861, 0.25], ["Tl", "4e", 0, 0.7048, 0.25], ["Tl", "8f", 0.2486, 0.1869, 0.7262], ["Tl", "8f", 0.2496, 0.4341, 0.7507], ["Np", "4e", 0, 0.4408, 0.25], ["Np", "4e", 0, 0.9363, 0.25], ["Se", "8f", 0.0977, 0.3247, 0.506], ["Se", "8f", 0.1056, 0.0487, 0.4972], ["Se", "8f", 0.1088, 0.448, 0.0023], ["Se", "8f", 0.1175, 0.1814, 0.9589]], "relaxed_in": "r²SCAN+rVV10", "starting_structure": "a calculated one from the Alexandria database"}, "ground_state": {"method": "r²SCAN+rVV10", "program": "our DFT code", "energy_above_hull_meV_per_atom": 42, "magnetic_order": "ferromagnetic", "kind_of_order_is_decided_in_this_method": false}, "notes_on_the_results": {"notes": ["Part of Tl 6p lies far down, among the s bands, which pull its lower mark down to −12.8 eV, and can pull its centre too, which comes out at −4.43 eV, so neither is given as a value.", "Part of Np 6d lies far down, among the s bands, which pull its lower mark down to −12.6 eV, and can pull its centre too, which comes out at −4.03 eV, so neither is given as a value.", "The remaining notes are on the crystal's structure and ground state.", "The crystal's relaxation began in space group P2/c with 16 atoms in the primitive cell, and didn't keep that symmetry.", "The magnetic order is undecided, since an order that lay near or below parallel spins in rougher runs has no final run on this structure.", "The ground state's band edges weren't searched for again with spin–orbit coupling, so its gap with that may be too wide."]}, "run_times": {"this_property": ["Our DFT code, r²SCAN+rVV10 single point with density of states (32 atoms, 45 k-points, 200-point k-mesh for the density of states, spin-polarised): 24 min on 16 vCPUs (Intel Xeon)."]}}